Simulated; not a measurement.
{"formula": "Rb3AuPb4", "space_group": "Pmmn", "property": "electronic permittivity and Born charges", "method": {"name": "HSE06 perturbation theory, with the ions held, on the structure from r²SCAN", "program": "dft", "known_error": "In our tests of HSE06 on 19 crystals without moments, the electronic permittivity was typically 2% from the measured one, and at worst 35% too low."}, "notes": ["The structure's stability wasn't tested in HSE06.", "The values leave out spin–orbit coupling.", "The remaining notes are on the crystal's structure and ground state.", "Without spin–orbit coupling, the gap in r²SCAN of a compound of Pb, Bi or Po can be far wider than the real one, as it is in PbTe and Bi₂Te₃."], "caution": "Some of these results are doubtful; see the notes after them.", "structure": {"origin_choice": 2, "cell": {"a": 7.182, "b": 13.408, "c": 6.896}, "sites": [["Rb", "2a", 0.25, 0.25, 0.0528], ["Rb", "4e", 0.25, 0.0001, 0.6753], ["Au", "2b", 0.25, 0.75, 0.8159], ["Pb", "4e", 0.25, 0.6292, 0.1674], ["Pb", "4f", 0.5213, 0.25, 0.5351]], "relaxed_in": "r²SCAN", "starting_structure": "a calculated one from the Materials Project"}, "values": {"electronic_permittivity": null, "refractive_index": null, "principal_refractive_indices": null, "birefringence": null, "reflectance_below_the_gap": null, "electronic_polarisability_Å3_per_formula_unit": null, "electronic_permittivity_tensor": null, "born_charges_e": null}, "ground_state": {"method": "r²SCAN", "program": "dft", "energy_above_hull_meV_per_atom": 0, "magnetic_order": "none"}, "notes_on_the_results": {"notes": ["Those differ slightly, which adds to the error of any difference between the runs, and can by itself fail a check.", "The numbers that follow are only as calculated, and are too unsure to count as results. The response to a field didn't converge with the k-points of our usual mesh, and no finer one was run.", "Electronic permittivity ε∞, with the ions held: 10.13 along a, 6.49 along b and 14.61 along c, with a mean of 10.41. Well below the gap and above the vibrations, the mean gives a refractive index of 3.226, and the birefringence is 1.275.", "Born charges in e, as means over directions: Rb1 +1.47 (principal values +0.84, +1.65 and +1.92), Rb2 +1.09 (principal values +0.80, +0.89 and +1.58), Au +0.06 (principal values −1.11, −0.69 and +1.97), Pb1 −0.92 (principal values −1.60, −0.70 and −0.46), Pb2 −0.93 (principal values −1.64, −0.62 and −0.52).", "Where the gap without exact exchange is narrow or closed, as it is here, HSE06's electronic permittivity can be far off.", "The remaining notes are on the crystal's structure and ground state.", "The crystal's relaxation moved far from the starting structure."]}, "run_times": {"this_property": ["HSE06 single point (16 atoms, 18 k-points): 23 s on 16 vCPUs (AMD EPYC).", "HSE06 DFPT permittivity and Born charges with their ground state (16 atoms, 18 k-points): 31 min on 32 vCPUs (AMD EPYC).", "r²SCAN DFPT permittivity and Born charges with their ground state (16 atoms, 18 k-points): 2.5 min on 16 vCPUs (AMD EPYC).", "r²SCAN DFPT permittivity and Born charges with their ground state (16 atoms, 64 k-points, 216-point k-mesh for the density and further k-points of its own for the field's response): 9.0 min on 16 vCPUs (AMD EPYC).", "Together these used 19 vCPU-hours."]}}